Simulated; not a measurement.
{"formula": "Cs2LiAl3F12", "space_group": "R-3m", "property": "point defect", "of": {"defect": "interstitial H"}, "method": {"name": "HSE06 supercell at one k-point, with the atoms held where r²SCAN left them after a search in PBEsol, and corrected for its size", "program": "VASP 6.6.1, with our DFT code for the band gap and the permittivities, and pydefect 0.10.1 for the correction", "known_error": "Hydrogen's levels were 0.09 eV from measured ones on average in eight semiconductors, though in wide gaps it came out deep where a shallow state is also seen."}, "notes": ["Charges from +1 to −1 were calculated, in a supercell of 72 atoms whose images lie 9.9 Å apart. There, at one mean-value k-point, away from Γ, VASP relaxed twelve defect structures with PBEsol, and then, with r²SCAN, the best at each charge that the defect held. A relaxation stops, often at its first step in the second functional, once it is predicted to gain under 4 meV more in the first or 8 meV in the second, and that gain is counted. One that runs out of steps may have up to 50 meV left. The size correction (after Kumagai and Oba) uses a static permittivity of 5.5 to 8.2 by axis.", "Only its likeliest places were calculated, so a lower one may have been missed. Only the nearest neighbours are listed, so longer bonds may be left out.", "The remaining notes are on the crystal's structure and ground state.", "The gap of a halide in r²SCAN is typically 25 to 35% too narrow, by our tests."], "caution": "Some of these results are doubtful; see the notes after them.", "structure": {"cell": {"a": 6.974, "c": 17.488}, "sites": [["Cs", "6c", 0, 0, 0.373], ["Li", "3a", 0, 0, 0], ["Al", "9d", 0.5, 0, 0.5], ["F", "18h", 0.1255, 0.8745, 0.1821], ["F", "18h", 0.1385, 0.8615, 0.9317]], "relaxed_in": "r²SCAN", "starting_structure": "a measured one from the Crystallography Open Database"}, "values": {"host_band_gap_eV": 9.62, "stable_charges": [1, -1], "transition_levels": [{"charges": "+1/-1", "above_valence_band_eV": 6.76, "below_conduction_band_eV": 2.86}]}, "ground_state": {"method": "r²SCAN", "program": "our DFT code", "energy_above_hull_meV_per_atom": 0, "magnetic_order": "none"}, "notes_on_the_results": {"notes": ["VASP then ran HSE06 on three of the defect's structures and on the perfect cell, with the atoms held. Those are the states that were stable in r²SCAN or might become so, and the hybrid hasn't tested any other charge. The valence-band top is the perfect cell's highest level, moved by r²SCAN's step from its k-point to the true top, and the gap of 9.6 eV is HSE06's by our DFT code.", "As the Fermi level rises through the gap, the defect's charge goes from +1 to −1. (+1/−1) lies 6.76 eV above the valence-band top and 2.86 eV below the conduction-band bottom. It takes more than one electron at once (negative U), and there the charge 0 lies 0.73 eV higher.", "Counting from the valence-band top, the study from r²SCAN's energies, in the same gap, has (+1/−1) at 6.69 eV.", "At a charge of +1, it has 2 F at 1.14 Å. At a charge of −1, it has 3 Al at 1.85 to 1.88 Å and 3 F at 2.07 Å.", "HSE06 often makes so wide a gap too narrow, by a few tenths of an eV or, in the widest, by over 2 eV, so levels may lie further from one edge or both than is given, and one just inside the true gap may be missed."]}, "run_times": {"this_property": ["Our DFT code, r²SCAN single point (18 atoms, 50 k-points): 7 s on 4 vCPUs (AMD EPYC).", "Our DFT code, HSE06 single point with band energies (18 atoms, 3×3×3 k-mesh, bands at 1 k-point): 25 s on 16 vCPUs (AMD EPYC).", "Our DFT code, r²SCAN single point with band energies (18 atoms, 108 k-points, bands at 4 k-points): 10 s on 4 vCPUs (AMD EPYC).", "Our DFT code, r²SCAN DFPT Γ-point phonons, permittivity and Born charges with their ground state (18 atoms, 50 k-points, further k-points of its own for the field's response): 27 s on 16 vCPUs (AMD EPYC).", "pydefect, finite-size charge corrections, 14 runs: 2 to 3 s each on 4 vCPUs, summing to 33 s.", "Its runs, timed or not, include those on the perfect crystal, and the semilocal search for the defect's structures."]}}